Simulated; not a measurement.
{"formula": "Ca3Cr2O7", "space_group": "Cmc2_1", "property": "band gap", "method": {"name": "HSE06, without phonons or spin–orbit coupling", "program": "dft", "known_error": "In our tests on 44 magnetic insulators of 3d metals, HSE06 missed the measured gap, mostly an edge of absorption, by 0.7 eV on average, and was usually too wide."}, "notes": ["HSE06's band edges were sought on its k-mesh, at points where the ground state's bands lie at or near their edges, and where its own levels pointed to a narrower gap. So a place that symmetry doesn't fix is usually taken from those bands, and is only rough.", "Coordinates of k are in the reciprocal axes of the conventional cell.", "The remaining notes are on the crystal's structure and ground state.", "r²SCAN+U can choose the wrong magnetic order, or give one to a crystal that really has none."], "structure": {"cell": {"a": 19.051, "b": 5.35, "c": 5.308}, "sites": [["Ca", "4a", 0, 0.2449, 0], ["Ca", "8b", 0.1848, 0.2392, 0.0516], ["Cr", "8b", 0.0986, 0.2518, 0.5296], ["O", "4a", 0, 0.309, 0.5359], ["O", "8b", 0.0858, 0.036, 0.2531], ["O", "8b", 0.1084, 0.4639, 0.805], ["O", "8b", 0.1964, 0.201, 0.5179]], "relaxed_in": "r²SCAN+U (U = 1 eV on Cr)", "starting_structure": "a calculated one from the Materials Project"}, "values": {"band_gap_eV": 2.41, "gap_type": "indirect", "valence_top_at": "near k = (0.5, 0.5, 0.45)", "conduction_bottom_at": "zone-boundary point k = (0.5, 0.5, 0)", "least_direct_gap_eV": 2.46, "least_direct_gap_at": "near k = (0.5, 0.5, 0.45)", "sizes_of_the_largest_moments_within_atomic_spheres_μB": {"Cr": 1.63}}, "ground_state": {"method": "r²SCAN+U", "program": "dft", "energy_above_hull_meV_per_atom": 35, "band_gap_eV": 0.75, "magnetic_order": "antiferromagnetic"}, "run_times": {"this_property": ["HSE06 single point with band energies (24 atoms, 32 k-points, bands at 3 k-points, spin-polarised): 87 s on 16 vCPUs (AMD EPYC)."]}}